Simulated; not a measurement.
{"material": "NiSi on 6H-SiC(000-1)", "family": "contacts to silicon carbide", "design": {"semiconductor": "6H-SiC", "face": "(000-1)", "contact": "NiSi"}, "name": "NiSi on 6H-SiC(000-1)", "semiconductor": "6H-SiC", "semiconductor_face": "(000-1)", "contact": "NiSi", "contact_structure": "MnP type", "contact_space_group": "Pnma", "spin": "none, so any magnetic order is left out", "terminating_element": null, "segregated_element": null, "method": "Periodic cells of alternating semiconductor and contact, each with two interfaces and its own orientation of the contact, which takes the strain. The learned potential PET-MAD chose each cell's endings and arrangement. Our DFT code then relaxed all but the semiconductor's middle in r²SCAN (PAW, 480 eV). A barrier joins r²SCAN's Fermi level to the bulk's HSE06 band edges through the electrostatic potential in that middle, with spin–orbit coupling in the valence edge. It is the named face's, and the interface energy is the mean of that face's and the opposite one's. The interface energy is against the bulk semiconductor and the strained contact, whose strain energy is the learned potential's, at the chemical potentials given, which are in the middle of any range that is left free, and against the pure element for any added atoms. That with no reservoir has each cell at the potentials that favour it least, of those that the two crystals allow. A relaxation has settled once its forces are under 0.12 eV/Å and the next step promises under 0.03 eV, or once they are under 0.35 eV/Å and two steps have gained under 0.03 eV.", "check_against_measurements": {"summary": "This method failed its comparison with measurements on such contacts. Against 8 published barriers of cleanly laid or reacted contacts on bare 6H-SiC, it was 0.39 eV off (root mean square), and 0.18 eV too high on average. Seven more, on oxygen-covered 3C-SiC, were 0.71 eV too low. Over all 15, the difference between two contacts was 0.51 eV off, which is worse than the 0.41 eV of predicting none, and had the right sign in only 12 of 23 pairs that differ by 0.2 eV or more. Most compounds, and interface energies, are unchecked. The calculated gaps are 0.11 to 0.14 eV under the measured ones in Hara's thesis (Kyoto University). So these values are this method's, and aren't known to be a real contact's.", "properties": {}}, "notes": ["on this polar face the barrier is rough, as the potential's slope in the semiconductor's middle is followed in a straight line to the face", "every interface is clean and at 0 K; the search lets the outer 3 to 4 Å of each crystal mix, which for a reactive metal can take up most or all of the contact, as that may be only 11 Å thick", "the search is short and can miss the lowest arrangement, and the barriers have no image lowering or band bending", "the k-mesh is shifted to leave out the zone's centre, so states at a band's very edge aren't sampled; a negative barrier means that the Fermi level lies in the band, and its size is rough", "VASP supplied the band edges' small steps from the k-mesh to the true extrema, and the spin–orbit shift", "the search could add or remove outer atoms, so the element that meets the contact needn't be the one that usually ends this face"], "electron_barrier_eV": 1.48, "hole_barrier_eV": 1.43, "hse06_band_gap_eV": 2.91, "interface_energy_J_per_m2": 1.9, "interface_energy_with_no_reservoir_J_per_m2": 1.99, "values_are": "means over the cells", "cells_without_a_result": 0, "barrier_standard_error_eV": 0.28, "barrier_standard_error_is": "from these cells' scatter", "chemical_potentials_against_the_elements_eV": {"Si": -0.36, "C": -0.36, "Ni": -0.6}, "cells": [{"contact_face": "(011)", "contact_strains_percent": [4.4, -5.3], "area_angstrom2": 32.8, "formula": "C36Ni17Si54", "electron_barrier_eV": 1.2, "hole_barrier_eV": 1.71, "interface_energy_J_per_m2": 1.71, "rough_electron_barrier_at_the_opposite_face_eV": 1.04, "k_mesh": [6, 4, 1], "largest_force_eV_per_angstrom": 0.087, "relaxation_settled": true, "thickest_mixed_layer_angstrom": 0.0, "contact_atoms": 35, "contact_atoms_over_3.6_angstrom_from_the_semiconductors": 24, "structure_from_the_learned_potential": {"lattice_angstrom": [[4.615, 2.664, 0.0], [-3.077, 5.329, 0.0], [-2.399, -1.159, 35.738]], "species": ["Si", "Si", "Si", "Si", "Ni", "Ni", "Ni", "Ni", "Si", "Si", "Ni", "Si", "Si", "Si", "Si", "C", "C", "C", "C", "Si", "Si", "Si", "Si", "C", "C", "C", "C", "Si", "Si", "Si", "Si", "C", "C", "C", "C", "Si", "Si", "Si", "Si", "C", "C", "C", "C", "Si", "Si", "Si", "Si", "C", "C", "C", "C", "Si", "Si", "Si", "Si", "C", "C", "C", "C", "Si", "Si", "Si", "Si", "C", "C", "C", "C", "Si", "Si", "Si", "Si", "C", "C", "C", "C", "Si", "Si", "Si", "Si", "C", "C", "C", "C", "Si", "Si", "Si", "Si", "Ni", "Ni", "Ni", "Ni", "Si", "Si", "Si", "Si", "Ni", "Ni", "Ni", "Ni", "Si", "Si", "Si", "Si", "Ni", "Ni", "Ni", "Ni"], "cartesian_positions_angstrom": [[2.718, 3.443, -15.392], [1.812, 6.419, -15.302], [-1.932, 5.962, -14.376], [0.186, 3.689, -14.358], [0.224, 5.825, -13.735], [-0.658, 1.751, -13.526], [1.989, 2.579, -13.53], [-1.838, 3.952, -13.202], [1.83, 4.646, -12.628], [3.946, 2.316, -12.484], [1.276, 0.801, -11.968], [-1.565, 4.397, -10.484], [-0.022, 1.77, -10.41], [1.537, 4.45, -10.348], [3.116, 1.809, -10.337], [-0.017, 3.545, -9.818], [-1.525, 6.21, -9.808], [1.548, 6.216, -9.715], [3.075, 3.577, -9.714], [-0.01, 3.55, -7.891], [-1.539, 6.213, -7.892], [1.546, 6.222, -7.847], [3.081, 3.562, -7.843], [1.533, 2.662, -7.267], [-0.003, 5.326, -7.265], [-3.07, 5.335, -7.245], [-1.533, 2.671, -7.235], [-1.534, 2.668, -5.343], [-0.001, 5.328, -5.356], [0.004, 0.003, -5.346], [1.536, 2.664, -5.356], [1.538, 6.217, -4.725], [1.541, 0.889, -4.723], [3.076, 3.552, -4.725], [0.003, 3.554, -4.722], [1.538, 6.217, -2.831], [1.538, 0.888, -2.831], [3.077, 3.553, -2.831], [0.0, 3.553, -2.831], [0.0, 7.105, -2.204], [0.0, 1.776, -2.204], [1.538, 4.441, -2.204], [-1.538, 4.441, -2.204], [0.0, 7.105, -0.317], [0.0, 1.776, -0.317], [1.538, 4.441, -0.317], [-1.538, 4.441, -0.317], [-1.538, 2.664, 0.307], [0.0, 5.329, 0.307], [0.0, 0.0, 0.307], [1.538, 2.664, 0.307], [-1.538, 2.664, 2.2], [0.0, 5.329, 2.2], [0.0, 0.0, 2.2], [1.538, 2.664, 2.2], [0.0, 7.105, 2.831], [0.0, 1.776, 2.831], [1.538, 4.441, 2.831], [-1.538, 4.441, 2.831], [-0.0, 7.102, 4.719], [0.002, 1.774, 4.717], [1.537, 4.439, 4.719], [-1.54, 4.438, 4.716], [1.538, 6.216, 5.35], [1.538, 0.881, 5.351], [3.08, 3.553, 5.343], [-0.004, 3.551, 5.348], [3.081, 3.552, 7.223], [1.537, 6.217, 7.235], [-0.005, 3.552, 7.234], [-1.536, 6.206, 7.238], [1.544, 2.664, 7.823], [0.014, 5.327, 7.871], [3.066, 5.322, 7.876], [4.605, 2.66, 7.886], [1.552, 2.665, 9.685], [0.033, 5.326, 9.769], [3.053, 5.317, 9.778], [4.598, 2.659, 9.795], [-1.512, 6.208, 10.293], [-0.004, 3.535, 10.304], [3.041, 3.544, 10.448], [1.556, 6.232, 10.491], [1.485, 1.223, 12.091], [0.18, 3.194, 12.108], [2.75, 3.428, 12.418], [1.664, 6.336, 12.47], [0.102, 0.426, 13.572], [0.991, 4.512, 13.636], [-1.157, 2.612, 13.78], [-0.223, 6.672, 13.826], [-1.173, 4.739, 14.619], [1.024, 2.428, 14.757], [1.934, 4.726, 15.657], [4.077, 2.428, 15.633], [0.091, 5.846, 16.36], [-0.576, 1.896, 16.379], [2.008, 2.712, 16.832], [-1.886, 4.019, 16.75], [1.099, 0.786, 17.584], [0.199, 3.85, 17.561], [1.084, 6.187, 18.428], [3.286, 3.9, 18.466], [2.387, 1.956, 19.277], [-1.442, 3.353, 19.289], [1.219, 4.167, 19.587], [-2.742, 5.473, 19.641]]}, "structure_relaxed_in_r2scan": {"lattice_angstrom": [[4.615, 2.664, 0.0], [-3.077, 5.329, 0.0], [-2.403, -1.162, 35.761]], "species": ["Si", "Si", "Si", "Si", "Ni", "Ni", "Ni", "Ni", "Si", "Si", "Ni", "Si", "Si", "Si", "Si", "C", "C", "C", "C", "Si", "Si", "Si", "Si", "C", "C", "C", "C", "Si", "Si", "Si", "Si", "C", "C", "C", "C", "Si", "Si", "Si", "Si", "C", "C", "C", "C", "Si", "Si", "Si", "Si", "C", "C", "C", "C", "Si", "Si", "Si", "Si", "C", "C", "C", "C", "Si", "Si", "Si", "Si", "C", "C", "C", "C", "Si", "Si", "Si", "Si", "C", "C", "C", "C", "Si", "Si", "Si", "Si", "C", "C", "C", "C", "Si", "Si", "Si", "Si", "Ni", "Ni", "Ni", "Ni", "Si", "Si", "Si", "Si", "Ni", "Ni", "Ni", "Ni", "Si", "Si", "Si", "Si", "Ni", "Ni", "Ni", "Ni"], "cartesian_positions_angstrom": [[2.748, 3.426, -15.374], [1.819, 6.44, -15.32], [-1.929, 5.969, -14.384], [0.188, 3.684, -14.316], [0.239, 5.833, -13.76], [-0.649, 1.743, -13.526], [1.997, 2.584, -13.504], [-1.832, 3.964, -13.208], [1.853, 4.665, -12.641], [3.962, 2.314, -12.495], [1.252, 0.8, -11.954], [-1.566, 4.389, -10.49], [-0.028, 1.774, -10.407], [1.526, 4.442, -10.364], [3.118, 1.81, -10.336], [-0.02, 3.545, -9.811], [-1.522, 6.209, -9.8], [1.546, 6.208, -9.715], [3.065, 3.577, -9.712], [-0.013, 3.549, -7.894], [-1.54, 6.21, -7.898], [1.544, 6.217, -7.854], [3.075, 3.563, -7.848], [1.531, 2.661, -7.261], [-0.003, 5.326, -7.256], [-3.073, 5.334, -7.244], [-1.534, 2.67, -7.226], [-1.536, 2.668, -5.345], [-0.003, 5.327, -5.358], [0.003, 0.003, -5.352], [1.534, 2.663, -5.36], [1.535, 6.218, -4.72], [1.539, 0.889, -4.719], [3.074, 3.552, -4.721], [0.001, 3.554, -4.716], [1.538, 6.217, -2.831], [1.538, 0.888, -2.831], [3.077, 3.553, -2.831], [0.0, 3.553, -2.831], [0.0, 7.105, -2.204], [0.0, 1.776, -2.204], [1.538, 4.441, -2.204], [-1.538, 4.441, -2.204], [0.0, 7.105, -0.317], [0.0, 1.776, -0.317], [1.538, 4.441, -0.317], [-1.538, 4.441, -0.317], [-1.538, 2.664, 0.307], [0.0, 5.329, 0.307], [0.0, 0.0, 0.307], [1.538, 2.664, 0.307], [-1.538, 2.664, 2.2], [0.0, 5.329, 2.2], [0.0, 0.0, 2.2], [1.538, 2.664, 2.2], [0.0, 7.105, 2.831], [0.0, 1.776, 2.831], [1.538, 4.441, 2.831], [-1.538, 4.441, 2.831], [-0.0, 7.102, 4.721], [0.002, 1.774, 4.719], [1.538, 4.438, 4.722], [-1.539, 4.437, 4.718], [1.54, 6.216, 5.345], [1.539, 0.881, 5.348], [3.082, 3.552, 5.339], [-0.003, 3.55, 5.345], [3.082, 3.55, 7.225], [1.538, 6.212, 7.235], [-0.003, 3.548, 7.237], [-1.536, 6.204, 7.241], [1.547, 2.662, 7.819], [0.016, 5.324, 7.862], [3.068, 5.319, 7.871], [4.607, 2.656, 7.876], [1.553, 2.656, 9.686], [0.026, 5.319, 9.766], [3.053, 5.309, 9.78], [4.598, 2.649, 9.792], [-1.518, 6.199, 10.284], [-0.006, 3.529, 10.295], [3.047, 3.535, 10.447], [1.548, 6.219, 10.481], [1.472, 1.223, 12.083], [0.222, 3.204, 12.093], [2.762, 3.404, 12.409], [1.646, 6.32, 12.44], [0.133, 0.398, 13.574], [1.015, 4.506, 13.633], [-1.14, 2.649, 13.785], [-0.233, 6.675, 13.842], [-1.13, 4.741, 14.68], [1.02, 2.428, 14.761], [1.916, 4.754, 15.662], [4.072, 2.453, 15.636], [0.088, 5.887, 16.421], [-0.591, 1.929, 16.386], [1.996, 2.761, 16.859], [-1.92, 4.032, 16.8], [1.085, 0.822, 17.562], [0.167, 3.867, 17.581], [1.102, 6.185, 18.483], [3.289, 3.916, 18.49], [2.38, 1.95, 19.27], [-1.431, 3.348, 19.361], [1.223, 4.154, 19.607], [-2.742, 5.469, 19.625]]}}, {"contact_face": "(110)", "contact_strains_percent": [0.8, -4.3], "area_angstrom2": 32.8, "formula": "C32Ni17Si48", "electron_barrier_eV": 1.76, "hole_barrier_eV": 1.15, "interface_energy_J_per_m2": 2.1, "rough_electron_barrier_at_the_opposite_face_eV": 0.65, "k_mesh": [6, 4, 1], "largest_force_eV_per_angstrom": 0.091, "relaxation_settled": true, "thickest_mixed_layer_angstrom": 0.0, "contact_atoms": 31, "contact_atoms_over_3.6_angstrom_from_the_semiconductors": 15, "structure_from_the_learned_potential": {"lattice_angstrom": [[4.615, 2.664, 0.0], [-3.077, 5.329, 0.0], [2.05, 1.091, 32.32]], "species": ["Si", "Si", "Ni", "Ni", "Si", "Si", "Ni", "Ni", "Ni", "Si", "Si", "Si", "Si", "C", "C", "C", "C", "Si", "Si", "Si", "Si", "C", "C", "C", "C", "Si", "Si", "Si", "Si", "C", "C", "C", "C", "Si", "Si", "Si", "Si", "C", "C", "C", "C", "Si", "Si", "Si", "Si", "C", "C", "C", "C", "Si", "Si", "Si", "Si", "C", "C", "C", "C", "Si", "Si", "Si", "Si", "C", "C", "C", "C", "Si", "Si", "Si", "Si", "C", "C", "C", "C", "Si", "Si", "Si", "Ni", "Ni", "Si", "Ni", "Ni", "Si", "Si", "Ni", "Ni", "Si", "Si", "Ni", "Ni", "Si", "Si", "Ni", "Ni", "Si", "Si", "Ni", "Ni"], "cartesian_positions_angstrom": [[1.368, 6.679, -14.664], [-1.205, 2.524, -13.921], [1.184, 4.66, -13.62], [0.303, 0.728, -13.694], [1.718, 2.388, -13.148], [-0.93, 5.182, -12.749], [0.573, 6.87, -12.543], [-0.024, 3.22, -12.005], [3.042, 3.875, -11.986], [-1.536, 4.447, -10.432], [3.06, 1.782, -10.415], [1.536, 4.463, -10.388], [-0.003, 1.739, -10.322], [1.542, 6.231, -9.799], [0.002, 3.56, -9.766], [-1.536, 6.208, -9.766], [3.055, 3.543, -9.737], [1.541, 6.224, -7.877], [-1.537, 6.214, -7.865], [0.003, 3.553, -7.863], [3.068, 3.555, -7.849], [0.005, 5.33, -7.26], [-1.538, 2.67, -7.255], [4.614, 2.666, -7.254], [1.536, 2.662, -7.249], [-1.537, 2.668, -5.348], [0.004, 5.331, -5.35], [0.001, 0.0, -5.348], [1.538, 2.664, -5.346], [1.54, 6.218, -4.724], [1.54, 0.887, -4.726], [3.077, 3.554, -4.726], [0.001, 3.555, -4.725], [1.538, 6.217, -2.831], [1.538, 0.888, -2.831], [3.077, 3.553, -2.831], [0.0, 3.553, -2.831], [0.0, 7.105, -2.204], [0.0, 1.776, -2.204], [1.538, 4.441, -2.204], [-1.538, 4.441, -2.204], [0.0, 7.105, -0.317], [0.0, 1.776, -0.317], [1.538, 4.441, -0.317], [-1.538, 4.441, -0.317], [-1.538, 2.664, 0.307], [0.0, 5.329, 0.307], [0.0, 0.0, 0.307], [1.538, 2.664, 0.307], [-1.538, 2.664, 2.2], [0.0, 5.329, 2.2], [0.0, 0.0, 2.2], [1.538, 2.664, 2.2], [0.0, 7.105, 2.831], [0.0, 1.776, 2.831], [1.538, 4.441, 2.831], [-1.538, 4.441, 2.831], [0.006, 7.104, 4.733], [-0.004, 1.771, 4.709], [1.54, 4.446, 4.727], [-1.544, 4.435, 4.721], [1.542, 6.218, 5.388], [1.533, 0.886, 5.336], [3.078, 3.554, 5.351], [0.0, 3.544, 5.316], [-0.022, 3.515, 7.192], [1.526, 0.886, 7.217], [3.078, 3.586, 7.253], [1.562, 6.211, 7.329], [-0.023, 5.295, 7.793], [1.549, 2.669, 7.815], [-1.514, 2.664, 7.917], [-0.012, 0.021, 7.901], [-0.214, 4.956, 9.602], [1.334, 2.614, 9.686], [-0.158, 0.434, 9.77], [-0.926, 2.699, 9.935], [0.001, 6.863, 10.754], [1.756, 5.603, 10.961], [-1.691, 4.889, 11.342], [2.25, 3.56, 11.632], [-0.11, 3.058, 12.04], [1.894, 1.48, 12.626], [-0.229, 0.98, 13.074], [0.517, 5.105, 12.905], [2.056, 6.801, 13.404], [2.358, 4.184, 13.931], [-0.692, 3.21, 14.372], [3.125, 1.942, 14.461], [0.884, 1.507, 14.99], [-0.094, 5.173, 15.288], [-2.355, 4.703, 15.753], [1.455, 3.467, 15.93], [3.024, 5.174, 16.381], [3.374, 2.548, 16.752], [0.267, 1.569, 17.302], [1.003, 5.633, 17.274]]}, "structure_relaxed_in_r2scan": {"lattice_angstrom": [[4.615, 2.664, 0.0], [-3.077, 5.329, 0.0], [2.127, 1.302, 32.319]], "species": ["Si", "Si", "Ni", "Ni", "Si", "Si", "Ni", "Ni", "Ni", "Si", "Si", "Si", "Si", "C", "C", "C", "C", "Si", "Si", "Si", "Si", "C", "C", "C", "C", "Si", "Si", "Si", "Si", "C", "C", "C", "C", "Si", "Si", "Si", "Si", "C", "C", "C", "C", "Si", "Si", "Si", "Si", "C", "C", "C", "C", "Si", "Si", "Si", "Si", "C", "C", "C", "C", "Si", "Si", "Si", "Si", "C", "C", "C", "C", "Si", "Si", "Si", "Si", "C", "C", "C", "C", "Si", "Si", "Si", "Ni", "Ni", "Si", "Ni", "Ni", "Si", "Si", "Ni", "Ni", "Si", "Si", "Ni", "Ni", "Si", "Si", "Ni", "Ni", "Si", "Si", "Ni", "Ni"], "cartesian_positions_angstrom": [[1.295, 6.614, -14.702], [-1.314, 2.373, -14.035], [1.105, 4.566, -13.712], [0.238, 0.637, -13.679], [1.688, 2.307, -13.242], [-0.967, 5.082, -12.757], [0.505, 6.781, -12.59], [-0.12, 3.04, -12.217], [2.917, 3.762, -11.989], [-1.515, 4.427, -10.44], [3.071, 1.755, -10.437], [1.528, 4.436, -10.383], [-0.018, 1.757, -10.356], [1.553, 6.212, -9.805], [0.006, 3.554, -9.738], [-1.55, 6.208, -9.786], [3.066, 3.523, -9.743], [1.544, 6.22, -7.891], [-1.541, 6.218, -7.886], [0.004, 3.556, -7.854], [3.072, 3.55, -7.861], [0.003, 5.337, -7.258], [-1.538, 2.666, -7.253], [4.617, 2.663, -7.259], [1.54, 2.662, -7.248], [-1.538, 2.668, -5.352], [0.004, 5.336, -5.354], [0.004, 0.003, -5.356], [1.541, 2.665, -5.351], [1.54, 6.221, -4.725], [1.539, 0.889, -4.724], [3.079, 3.554, -4.725], [0.001, 3.556, -4.727], [1.538, 6.217, -2.831], [1.538, 0.888, -2.831], [3.077, 3.553, -2.831], [0.0, 3.553, -2.831], [0.0, 7.105, -2.204], [0.0, 1.776, -2.204], [1.538, 4.441, -2.204], [-1.538, 4.441, -2.204], [0.0, 7.105, -0.317], [0.0, 1.776, -0.317], [1.538, 4.441, -0.317], [-1.538, 4.441, -0.317], [-1.538, 2.664, 0.307], [0.0, 5.329, 0.307], [0.0, 0.0, 0.307], [1.538, 2.664, 0.307], [-1.538, 2.664, 2.2], [0.0, 5.329, 2.2], [0.0, 0.0, 2.2], [1.538, 2.664, 2.2], [0.0, 7.105, 2.831], [0.0, 1.776, 2.831], [1.538, 4.441, 2.831], [-1.538, 4.441, 2.831], [0.009, 7.105, 4.734], [-0.0, 1.771, 4.709], [1.544, 4.449, 4.729], [-1.541, 4.435, 4.721], [1.544, 6.222, 5.386], [1.537, 0.885, 5.337], [3.083, 3.555, 5.35], [0.005, 3.544, 5.309], [-0.019, 3.518, 7.18], [1.534, 0.884, 7.217], [3.091, 3.59, 7.255], [1.571, 6.22, 7.322], [-0.009, 5.292, 7.792], [1.557, 2.671, 7.807], [-1.506, 2.673, 7.895], [-0.0, 0.029, 7.916], [-0.186, 4.925, 9.585], [1.315, 2.612, 9.654], [-0.158, 0.412, 9.8], [-0.912, 2.704, 9.943], [-0.058, 6.836, 10.677], [1.78, 5.72, 10.956], [-1.623, 4.954, 11.371], [2.278, 3.602, 11.518], [-0.054, 3.119, 12.014], [1.945, 1.559, 12.594], [-0.183, 1.052, 13.045], [0.528, 5.161, 12.899], [2.036, 6.861, 13.364], [2.409, 4.272, 13.833], [-0.676, 3.314, 14.302], [3.141, 2.039, 14.444], [0.912, 1.611, 14.932], [-0.089, 5.258, 15.268], [-2.35, 4.818, 15.708], [1.475, 3.579, 15.829], [3.016, 5.277, 16.288], [3.368, 2.659, 16.723], [0.282, 1.694, 17.205], [1.015, 5.724, 17.24]]}}], "notes_on_the_results": {"notes": ["the search could add or remove atoms at the chemical potentials given, as if from a reservoir, and the interface energy includes what that gained; had the two crystals been their only source, with pure elements left over, the same cells would give 1.99 J/m², or less if those elements reacted in turn"]}, "run_times": ["structure search with the learned potential PET-MAD, 2 runs (97 to 107 atoms): 606 to 800 s each on 16 vCPUs (AMD EPYC).", "r²SCAN relaxation in our DFT code, 2 runs (97 to 107 atoms): 128 to 162 s each on 16 vCPUs (Intel Xeon).", "r²SCAN single point in our DFT code (107 atoms): 226 s on 16 vCPUs (AMD EPYC).", "r²SCAN single point in our DFT code (97 atoms): 46 s on 16 vCPUs (AMD EPYC)."]}